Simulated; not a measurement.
{"formula": "SrPdAu2Ge", "space_group": "Imm2", "property": "Bader charges", "method": {"name": "r²SCAN, with Bader's analysis of the density", "program": "our DFT code", "known_error": "In our tests on over 100 crystals, our DFT code's and VASP's mean charges of an element differed by 0.01 e in the median, and by about 0.3 e at most, in perchlorates, where our DFT code's match a calculation with all the electrons."}, "notes": ["Sites are numbered by element in the order of the structure's list, and are given only where an element's atoms differ by 0.05 e or more.", "A Bader charge is not an oxidation state: in a salt it's usually smaller, and in an alloy it also counts how the atoms share the space.", "Our own script averages the atoms' charges, and gives any maximum of the density on a bond between two like atoms of a non-metal or metalloid to those atoms.", "Electrons between the atoms, as in an electride, count as an atom's unless the density has a maximum there.", "The values leave out spin–orbit coupling."], "structure": {"cell": {"a": 4.22, "b": 4.448, "c": 11.206}, "sites": [["Sr", "2a", 0, 0, 0], ["Pd", "2b", 0, 0.5, 0.2462], ["Au", "2a", 0, 0, 0.4047], ["Au", "2b", 0, 0.5, 0.7399], ["Ge", "2a", 0, 0, 0.6297]], "relaxed_in": "r²SCAN", "starting_structure": "a calculated one from the Alexandria database"}, "values": {"mean_charges_e": {"Sr": 1.46, "Pd": -0.36, "Au": -0.65, "Ge": 0.21}, "charges_of_unlike_sites_e": {"Au1": -0.73, "Au2": -0.57}, "mean_basin_volumes_Å3": {"Sr": 18.3, "Pd": 20.5, "Au": 24.5, "Ge": 17.3}}, "ground_state": {"method": "r²SCAN", "program": "our DFT code", "energy_above_hull_meV_per_atom": 62, "magnetic_order": "none"}, "run_times": {"this_property": ["Our DFT code, r²SCAN single point with Bader charges (5 atoms, 864 k-points): 44 s on 4 vCPUs (Intel Xeon)."]}}